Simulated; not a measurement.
{"material": "amorphous SiO₂/largely crystalline HfO₂ with an oxide layer of 50% Al and 50% Ta, at 10.9×10¹⁴ cations/cm²", "family": "thinner and thicker dipole layers between amorphous silica and largely crystalline hafnia", "design": {"dopant": "Ta", "codopant": "Al", "share": 50, "cations": 12}, "added_cations_1e14_per_cm2": {"Al": 5.44, "Ta": 5.44}, "method": "Learned potentials made this structure. NEP89 quenched the two films, and PET-MAD relaxed them, and then, with every mass set to 25 u, melted the middle of the stack at 5000 K, held it at 3200 K for 4.5 ps, cooled it to 1400 K in 9 ps and then to 100 K, and relaxed it. r²SCAN at 500 eV (PAW, Γ point, dipole correction) then relaxed it for up to 12 steps, towards 0.12 eV/Å. Atoms tagged 0 stayed where the potentials put them, and those tagged 2 moved as one body. The undoped stacks' and crystalline oxides' values were calculated beforehand in the DFT code, with the same PAW files. A threshold shift is the vacuum step of a blank, which is the same stack with a layer of HfO₂, less this stack's. The blank's layer has as many cations as this one. What HSE06 adds to the blank is taken from a blank with eight. No cell was tested for whether bonds still join the silica to the hafnia.", "check_against_measurements": "At this dose the method failed its check. With La, Al and Y, mean shifts from the blank were 0.37 V off, where predicting no shift gives 0.29, though the three came out in the measured order. From the stack with no layer, which wasn't the check's zero, they were 0.20 V off. The measured values were interpolated or scaled from other doses, and the other elements and quantities are unchecked at this one. Measured with Al alone, in other stacks: +40 mV for each 10¹⁴/cm² (Suarez-Segovia et al., IEEE Electron Device Letters), and +0.12 V for 0.56 nm of its oxide (Zheng et al., IEEE Transactions on Electron Devices, 2022). Measured with Ta alone, in other stacks: about +0.1 V from a cap of unknown dose (Sato et al., VLSI Symposium 2008).", "limits": "There is no silicon channel, gate metal or fixed charge, and the layer was put at the interface by hand. The potentials have no explicit long-range electrostatics. PET-MAD's energies favour large dipoles more than r²SCAN's do, so it probably exaggerates differences between layers. The slab's free faces can set its gap. The melt's height is fixed by an assumed volume for each oxide, which the added thickness mostly repeats.", "note": "This is one small glass. Its step scatters from glass to glass by 0.6 to 1.2 V, depending on the layer, so only the mean of many is a prediction. A state's shares are as the DFT code divides it among the atoms, and another division would give other shares.", "zero_of_the_shifts": "The blank only adds HfO₂ to HfO₂, which should shift nothing, yet its vacuum step lies 0.41 ± 0.05 V from that of the stack with no layer, for an unknown cause. So the zero of these shifts is unsure by about that much, and those from the blank were mostly more negative than the measured ones.", "threshold_shift_of_all_cells_V": {"mean": 0.024, "standard_error": 0.073, "cells": 128, "mean_from_the_stack_with_no_layer": 0.434}, "r2SCAN": {"vacuum_step_hafnia_less_silica_eV": -2.091, "slab_gap_eV": 3.609, "highest_filled_state_shares": {"O": 0.96, "Si": 0.0, "Hf": 0.04, "Ta": 0.0, "Al": 0.0}, "lowest_empty_state_shares": {"O": 0.37, "Si": 0.0, "Hf": 0.07, "Ta": 0.56, "Al": 0.01}, "threshold_shift_V": 0.262, "largest_force_left_eV_per_angstrom": 0.102, "dopants": {"Al": {"effective_coordination_number": 4.23, "oxygen_bond_angstrom": 1.801, "share_of_its_oxygens_on_Si": 0.26, "share_of_its_oxygens_on_Hf": 0.7}, "Ta": {"effective_coordination_number": 5.12, "oxygen_bond_angstrom": 1.942, "share_of_its_oxygens_on_Si": 0.12, "share_of_its_oxygens_on_Hf": 0.73}}, "Si_O_Si_bridges": 43, "oxygens_on_one_Si": 10, "O_O_bonds": 0}, "structure_from_the_learned_potentials": {"cell_angstrom": [10.5, 10.5, 31.0], "elements": "O Si O O O O Si O O O Si O O O Si O O Si O Si O Si O O O Si O Si Si O Si Si O O O O Si O O O O O Si O O O O O Si Si Si Si O O O O O O O O Si O O Si Si Si O O Si O Si O O Hf O Hf Hf Hf Hf O Hf O Hf Hf O O Hf O Hf O Hf O Hf O O Hf O O O Hf O Hf O O O O O O O O O O Hf O O O O O O O O O O O Hf Hf Hf O Hf O O Hf O O O O Hf O Hf O Hf O O O Ta Al O O Al O O O O O Ta O O O Ta O Ta Al O O O O O Al O O O O O O O Al O Ta Ta Al", "tags": "010100001001101001000101011101000010001111011110110101011011111010010011112211221221121212112222111112212221122121222111122212211112121112222121111111111111111111111111111111111111", "positions_angstrom": [[2.121, 7.28, 5.469], [6.029, 8.537, 10.192], [10.264, 1.556, 8.204], [5.757, 3.31, 13.281], [2.691, 8.242, 7.958], [8.355, 8.876, 7.023], [4.831, 10.38, 6.352], [0.05, 10.174, 6.243], [3.994, 4.167, 14.992], [6.27, 8.581, 8.591], [0.687, 0.964, 6.98], [1.953, 9.534, 11.437], [1.592, 2.702, 10.074], [10.127, 7.461, 5.84], [1.356, 8.742, 12.742], [0.096, 8.623, 8.256], [5.405, 4.219, 6.619], [5.314, 5.678, 10.432], [1.073, 3.748, 7.809], [0.381, 2.865, 8.963], [3.674, 9.359, 5.774], [9.335, 2.702, 11.285], [3.021, 3.514, 5.946], [8.18, 10.332, 13.107], [0.8, 4.905, 5.485], [6.523, 3.131, 11.912], [5.792, 7.752, 16.262], [2.998, 3.07, 14.159], [0.868, 6.426, 6.053], [5.895, 4.247, 10.911], [1.425, 3.586, 6.233], [3.498, 0.993, 8.575], [4.831, 1.484, 5.878], [4.603, 10.494, 7.945], [7.098, 9.564, 10.853], [6.742, 6.724, 6.862], [9.913, 8.779, 6.793], [4.023, 2.496, 8.177], [3.377, 0.772, 10.127], [1.468, 4.952, 11.46], [8.947, 1.138, 11.006], [8.121, 3.466, 12.017], [6.857, 8.356, 7.105], [3.818, 5.971, 11.007], [2.027, 7.247, 12.608], [9.642, 3.43, 9.846], [6.219, 7.008, 10.751], [1.055, 6.288, 7.671], [2.26, 6.336, 11.277], [6.321, 7.642, 14.666], [1.317, 7.613, 8.561], [9.04, 9.132, 13.852], [0.813, 2.128, 5.83], [10.215, 8.621, 12.791], [2.126, 0.716, 7.723], [4.066, 0.166, 12.497], [2.885, 3.024, 12.519], [6.137, 9.443, 6.109], [6.489, 1.52, 11.569], [1.546, 7.156, 10.072], [3.467, 10.048, 11.153], [0.176, 2.793, 12.198], [7.02, 2.246, 17.739], [5.452, 5.758, 7.232], [7.658, 0.36, 11.641], [3.242, 7.932, 6.441], [4.287, 6.706, 6.625], [4.493, 8.938, 10.566], [4.372, 2.923, 6.634], [5.309, 5.519, 8.839], [1.581, 3.348, 11.582], [7.88, 8.069, 14.352], [4.744, 8.429, 21.187], [3.646, 4.577, 17.141], [2.562, 3.411, 23.51], [4.313, 4.825, 23.996], [6.191, 7.048, 18.254], [6.28, 1.466, 21.567], [4.312, 10.073, 24.009], [6.067, 5.937, 23.716], [4.278, 9.783, 19.88], [9.561, 3.408, 23.514], [0.812, 4.823, 23.996], [1.77, 5.262, 20.306], [9.373, 3.938, 16.978], [2.562, 0.685, 23.713], [9.564, 0.626, 21.338], [4.311, 8.699, 25.481], [0.315, 2.797, 15.948], [7.808, 3.45, 25.469], [7.495, 1.505, 15.779], [4.526, 5.308, 21.926], [9.563, 2.157, 25.098], [2.562, 8.659, 23.526], [4.309, 3.453, 25.467], [0.813, 10.071, 24.009], [4.423, 2.796, 17.651], [7.719, 10.499, 21.981], [2.26, 1.426, 19.448], [9.478, 7.008, 21.765], [9.88, 9.592, 15.141], [7.814, 4.823, 23.999], [0.812, 6.257, 25.527], [8.143, 2.367, 21.312], [4.313, 1.014, 25.526], [6.059, 3.413, 23.512], [6.06, 8.661, 23.526], [0.176, 2.399, 21.173], [10.107, 8.726, 18.085], [0.813, 1.013, 25.528], [0.815, 3.452, 25.467], [0.95, 0.171, 21.938], [2.563, 7.404, 25.105], [3.257, 6.545, 16.513], [7.818, 6.257, 25.53], [9.562, 0.68, 23.718], [6.064, 0.686, 23.716], [0.296, 4.309, 19.311], [6.984, 3.632, 15.623], [4.444, 0.472, 18.22], [1.311, 7.167, 21.104], [9.564, 5.935, 23.712], [9.56, 8.657, 23.525], [4.312, 6.258, 25.525], [5.833, 6.947, 21.735], [7.811, 10.071, 24.011], [6.063, 2.161, 25.097], [5.898, 5.97, 19.939], [2.25, 1.764, 21.391], [8.202, 5.041, 21.863], [1.987, 3.378, 17.185], [2.563, 2.162, 25.095], [7.319, 8.455, 19.064], [2.561, 5.938, 23.711], [4.169, 0.751, 21.574], [3.506, 5.168, 19.085], [2.818, 1.471, 17.578], [7.813, 1.012, 25.531], [9.564, 7.404, 25.105], [0.813, 8.699, 25.481], [6.064, 7.406, 25.107], [7.683, 7.553, 21.835], [7.808, 8.697, 25.483], [6.185, 0.486, 19.867], [9.87, 5.612, 18.129], [4.616, 4.482, 20.364], [1.874, 8.669, 16.664], [1.923, 9.522, 14.055], [3.96, 8.266, 16.702], [5.314, 8.723, 13.963], [9.872, 8.985, 20.765], [1.292, 6.64, 18.595], [5.719, 5.092, 17.414], [9.253, 1.931, 15.134], [9.327, 3.828, 20.907], [3.419, 1.639, 14.79], [1.473, 3.484, 14.565], [2.292, 9.358, 19.611], [7.413, 4.15, 17.465], [3.917, 9.872, 16.006], [0.801, 8.319, 19.678], [5.563, 1.812, 18.718], [2.827, 3.661, 20.908], [8.041, 6.097, 17.532], [9.545, 6.595, 19.776], [8.312, 4.172, 19.234], [4.526, 8.233, 18.408], [1.053, 9.82, 15.58], [1.159, 0.943, 16.401], [7.806, 10.346, 16.879], [6.111, 6.101, 14.273], [0.323, 4.97, 21.798], [0.205, 6.049, 16.468], [9.195, 0.659, 19.361], [5.528, 2.957, 20.173], [1.586, 7.001, 16.833], [6.08, 0.825, 14.646], [8.546, 9.699, 18.425], [4.478, 10.463, 14.317], [5.756, 4.447, 14.537]]}, "structure_after_r2SCAN": {"cell_angstrom": [10.5, 10.5, 31.0], "elements": "O Si O O O O Si O O O Si O O O Si O O Si O Si O Si O O O Si O Si Si O Si Si O O O O Si O O O O O Si O O O O O Si Si Si Si O O O O O O O O Si O O Si Si Si O O Si O Si O O Hf O Hf Hf Hf Hf O Hf O Hf Hf O O Hf O Hf O Hf O Hf O O Hf O O O Hf O Hf O O O O O O O O O O Hf O O O O O O O O O O O Hf Hf Hf O Hf O O Hf O O O O Hf O Hf O Hf O O O Ta Al O O Al O O O O O Ta O O O Ta O Ta Al O O O O O Al O O O O O O O Al O Ta Ta Al", "tags": "010100001001101001000101011101000010001111011110110101011011111010010011112211221221121212112222111112212221122121222111122212211112121112222121111111111111111111111111111111111111", "positions_angstrom": [[2.121, 7.28, 5.469], [5.975, 8.557, 10.187], [10.264, 1.556, 8.204], [5.752, 3.374, 13.348], [2.691, 8.242, 7.958], [8.355, 8.876, 7.023], [4.831, 10.38, 6.352], [0.05, 10.174, 6.243], [3.873, 4.174, 15.076], [6.27, 8.581, 8.591], [0.687, 0.964, 6.98], [1.892, 9.566, 11.497], [1.572, 2.733, 10.101], [10.127, 7.461, 5.84], [1.285, 8.752, 12.787], [0.096, 8.623, 8.256], [5.405, 4.219, 6.619], [5.26, 5.698, 10.431], [1.073, 3.748, 7.809], [0.381, 2.865, 8.963], [3.674, 9.359, 5.774], [9.28, 2.713, 11.273], [3.021, 3.514, 5.946], [8.103, 10.328, 13.14], [0.8, 4.905, 5.485], [6.477, 3.173, 11.958], [5.632, 7.786, 16.374], [2.859, 3.101, 14.234], [0.868, 6.426, 6.053], [5.82, 4.275, 10.961], [1.425, 3.586, 6.233], [3.498, 0.993, 8.575], [4.831, 1.484, 5.878], [4.603, 10.494, 7.945], [7.019, 9.596, 10.876], [6.742, 6.724, 6.862], [9.913, 8.779, 6.793], [4.023, 2.496, 8.177], [3.34, 0.777, 10.132], [1.392, 4.987, 11.483], [8.871, 1.149, 11.035], [8.076, 3.502, 11.996], [6.857, 8.356, 7.105], [3.757, 5.98, 10.998], [1.971, 7.268, 12.629], [9.62, 3.419, 9.834], [6.152, 7.032, 10.764], [1.055, 6.288, 7.671], [2.208, 6.359, 11.292], [6.191, 7.679, 14.78], [1.317, 7.613, 8.561], [8.941, 9.136, 13.915], [0.813, 2.128, 5.83], [10.141, 8.615, 12.874], [2.126, 0.716, 7.723], [4.002, 0.168, 12.54], [2.782, 3.082, 12.599], [6.137, 9.443, 6.109], [6.427, 1.553, 11.653], [1.516, 7.189, 10.085], [3.412, 10.064, 11.176], [0.112, 2.802, 12.204], [6.82, 2.281, 17.873], [5.452, 5.758, 7.232], [7.584, 0.381, 11.68], [3.242, 7.932, 6.441], [4.287, 6.706, 6.625], [4.435, 8.96, 10.569], [4.372, 2.923, 6.634], [5.309, 5.519, 8.839], [1.512, 3.384, 11.604], [7.748, 8.112, 14.449], [4.552, 8.416, 21.316], [3.47, 4.585, 17.254], [2.332, 3.467, 23.665], [4.083, 4.881, 24.151], [5.988, 7.071, 18.356], [6.051, 1.486, 21.712], [4.082, 10.128, 24.165], [5.837, 5.993, 23.871], [4.105, 9.776, 20.01], [9.331, 3.464, 23.669], [0.582, 4.879, 24.151], [1.571, 5.306, 20.476], [9.221, 3.963, 17.118], [2.332, 0.741, 23.869], [9.328, 0.669, 21.493], [4.081, 8.755, 25.636], [0.162, 2.825, 16.03], [7.578, 3.506, 25.624], [7.335, 1.539, 15.891], [4.293, 5.329, 22.064], [9.333, 2.213, 25.253], [2.332, 8.715, 23.681], [4.079, 3.509, 25.622], [0.583, 10.127, 24.165], [4.233, 2.799, 17.764], [7.491, 10.539, 22.14], [2.045, 1.465, 19.554], [9.256, 7.035, 21.91], [9.778, 9.592, 15.211], [7.584, 4.879, 24.155], [0.582, 6.313, 25.682], [7.908, 2.416, 21.484], [4.083, 1.07, 25.682], [5.83, 3.469, 23.667], [5.83, 8.716, 23.682], [-0.044, 2.433, 21.315], [9.976, 8.791, 18.226], [0.583, 1.069, 25.683], [0.585, 3.508, 25.622], [0.718, 0.194, 22.08], [2.333, 7.46, 25.26], [3.083, 6.564, 16.675], [7.588, 6.313, 25.685], [9.332, 0.736, 23.874], [5.834, 0.742, 23.871], [0.116, 4.361, 19.47], [6.834, 3.655, 15.748], [4.248, 0.494, 18.373], [1.07, 7.213, 21.294], [9.334, 5.991, 23.867], [9.331, 8.713, 23.68], [4.082, 6.314, 25.68], [5.639, 6.941, 21.857], [7.581, 10.127, 24.167], [5.833, 2.217, 25.252], [5.676, 6.0, 20.059], [2.024, 1.773, 21.489], [7.984, 5.088, 22.012], [1.806, 3.394, 17.282], [2.333, 2.218, 25.251], [7.126, 8.488, 19.13], [2.331, 5.993, 23.866], [3.941, 0.745, 21.721], [3.287, 5.148, 19.208], [2.638, 1.479, 17.687], [7.583, 1.068, 25.686], [9.334, 7.459, 25.26], [0.583, 8.754, 25.636], [5.834, 7.462, 25.262], [7.467, 7.599, 21.976], [7.578, 8.753, 25.638], [5.993, 0.514, 20.016], [9.684, 5.643, 18.273], [4.388, 4.495, 20.505], [1.756, 8.71, 16.755], [1.843, 9.52, 14.122], [3.779, 8.321, 16.797], [5.174, 8.74, 14.069], [9.61, 9.038, 20.88], [1.119, 6.712, 18.782], [5.537, 5.098, 17.539], [9.092, 1.949, 15.246], [9.107, 3.856, 21.053], [3.279, 1.658, 14.832], [1.335, 3.504, 14.658], [2.109, 9.393, 19.794], [7.244, 4.168, 17.576], [3.787, 9.93, 16.103], [0.601, 8.373, 19.865], [5.368, 1.834, 18.853], [2.601, 3.68, 21.068], [7.854, 6.112, 17.686], [9.357, 6.646, 19.912], [8.134, 4.197, 19.381], [4.329, 8.265, 18.518], [0.944, 9.841, 15.632], [1.016, 0.968, 16.454], [7.715, 10.404, 17.004], [5.987, 6.132, 14.411], [0.095, 5.007, 21.95], [0.034, 6.118, 16.645], [8.962, 0.719, 19.518], [5.294, 2.97, 20.313], [1.423, 7.058, 17.023], [5.948, 0.84, 14.742], [8.394, 9.732, 18.567], [4.338, 10.486, 14.383], [5.633, 4.473, 14.624]]}, "run_times": ["melt and quench of 2 cells with the learned potential PET-MAD, 64 runs (180 atoms): 3,320 to 6,117 s each on 4 vCPUs (AMD EPYC, Intel Xeon).", "r²SCAN relaxation, 128 runs (180 atoms): 128 to 906 s each on 16 vCPUs (AMD EPYC, Intel Xeon).", "HSE06 single point, 4 runs (180 atoms): 454 to 671 s each on 16 vCPUs (AMD EPYC)."]}